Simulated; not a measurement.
{"material": "amorphous SiO₂/largely crystalline HfO₂ with an oxide layer of 50% Ca and 50% Nb, at 3.6×10¹⁴ cations/cm²", "family": "thinner and thicker dipole layers between amorphous silica and largely crystalline hafnia", "design": {"dopant": "Ca", "codopant": "Nb", "share": 50, "cations": 4}, "added_cations_1e14_per_cm2": {"Ca": 1.81, "Nb": 1.81}, "method": "Learned potentials made this structure. NEP89 quenched the two films, and PET-MAD relaxed them, and then, with every mass set to 25 u, melted the middle of the stack at 5000 K, held it at 3200 K for 4.5 ps, cooled it to 1400 K in 9 ps and then to 100 K, and relaxed it. r²SCAN at 500 eV (PAW, Γ point, dipole correction) then relaxed it for up to 12 steps, towards 0.12 eV/Å. Atoms tagged 0 stayed where the potentials put them, and those tagged 2 moved as one body. The undoped stacks' and crystalline oxides' values were calculated beforehand in the DFT code, with the same PAW files. A threshold shift is the vacuum step of a blank, which is the same stack with a layer of HfO₂, less this stack's. The blank's layer has as many cations as this one. What HSE06 adds to the blank is taken from a blank with eight. No cell was tested for whether bonds still join the silica to the hafnia.", "check_against_measurements": "At this dose the method failed its check. With La, Al and Y, mean shifts from the blank were 0.165 V off, where predicting no shift gives 0.166, though the three came out in the measured order. From the stack with no layer, which wasn't the check's zero, they were 0.05 V off. The measured values were interpolated or scaled from other doses, and the other elements and quantities are unchecked at this one. No measured shift was compared for Ca. No measured shift was compared for Nb.", "limits": "There is no silicon channel, gate metal or fixed charge, and the layer was put at the interface by hand. The potentials have no explicit long-range electrostatics. PET-MAD's energies favour large dipoles more than r²SCAN's do, so it probably exaggerates differences between layers. The slab's free faces can set its gap. The melt's height is fixed by an assumed volume for each oxide, which the added thickness mostly repeats.", "note": "This is one small glass. Its step scatters from glass to glass by 0.6 to 1.2 V, depending on the layer, so only the mean of many is a prediction. A state's shares are as the DFT code divides it among the atoms, and another division would give other shares.", "zero_of_the_shifts": "The blank only adds HfO₂ to HfO₂, which should shift nothing, yet its vacuum step lies 0.21 ± 0.05 V from that of the stack with no layer, for an unknown cause. So the zero of these shifts is unsure by about that much, and those from the blank were mostly more negative than the measured ones.", "threshold_shift_of_all_cells_V": {"mean": -0.224, "standard_error": 0.067, "cells": 128, "mean_from_the_stack_with_no_layer": -0.011}, "r2SCAN": {"vacuum_step_hafnia_less_silica_eV": -0.518, "slab_gap_eV": 3.872, "highest_filled_state_shares": {"O": 0.95, "Si": 0.0, "Hf": 0.05, "Nb": 0.0, "Ca": 0.0}, "lowest_empty_state_shares": {"O": 0.34, "Si": 0.0, "Hf": 0.1, "Nb": 0.55, "Ca": 0.0}, "threshold_shift_V": -0.469, "largest_force_left_eV_per_angstrom": 0.108, "dopants": {"Ca": {"effective_coordination_number": 4.3, "oxygen_bond_angstrom": 2.372, "share_of_its_oxygens_on_Si": 0.44, "share_of_its_oxygens_on_Hf": 0.67}, "Nb": {"effective_coordination_number": 3.87, "oxygen_bond_angstrom": 1.853, "share_of_its_oxygens_on_Si": 0.25, "share_of_its_oxygens_on_Hf": 0.62}}, "Si_O_Si_bridges": 42, "oxygens_on_one_Si": 12, "O_O_bonds": 0}, "structure_from_the_learned_potentials": {"cell_angstrom": [10.5, 10.5, 28.0], "elements": "O O O O O O Si O O O O Si O Si O O O O O O Si Si O O O Si O O Si Si O O Si O O O Si Si O O O Si O Si O Si O O O O O Si Si Si O O Si Si O Si O Si O Si O O O Si O O O Si O O O Hf O O O Hf Hf Hf O O O Hf Hf O O O O O O O O O O O Hf O O Hf O Hf O Hf O O Hf Hf O O Hf O O Hf Hf Hf O O O O O Hf Hf Hf O O O O O O Hf O O O Hf Hf O O Hf Hf O O O Nb O O Ca O O O Ca O Nb", "tags": "10001101011011010100010001101011110100110100101110011000110110110010001012112222121121221212222111111221211221212112211222212111121221121112221211111111111", "positions_angstrom": [[10.362, 4.962, 12.273], [0.661, 9.747, 8.187], [6.392, 0.08, 5.923], [7.056, 6.276, 7.812], [9.186, 0.886, 11.821], [6.587, 4.375, 9.646], [3.548, 4.322, 8.434], [2.227, 8.692, 12.236], [1.014, 5.761, 5.564], [2.349, 8.374, 9.665], [4.937, 4.327, 11.713], [2.032, 4.522, 5.863], [7.492, 9.352, 16.022], [6.315, 9.396, 10.012], [0.21, 8.219, 6.069], [8.654, 2.094, 9.484], [8.786, 9.761, 6.912], [3.651, 5.344, 9.643], [6.623, 9.384, 8.337], [3.448, 2.837, 9.082], [7.683, 5.137, 8.743], [6.812, 9.439, 17.524], [4.848, 4.446, 7.465], [6.923, 8.059, 5.987], [3.56, 4.6, 5.212], [10.347, 6.065, 9.527], [7.173, 2.757, 11.597], [0.083, 6.417, 7.976], [1.746, 9.831, 9.325], [8.781, 2.547, 7.937], [7.011, 8.052, 10.745], [2.391, 4.021, 11.697], [1.92, 7.641, 11.034], [2.966, 6.497, 11.681], [0.452, 0.403, 5.809], [0.413, 2.538, 11.151], [10.4, 6.648, 6.366], [6.131, 1.59, 6.49], [0.662, 4.699, 9.833], [9.118, 4.858, 14.746], [1.228, 3.154, 5.414], [0.81, 4.058, 11.311], [7.602, 1.926, 7.049], [0.953, 1.858, 6.375], [0.439, 7.113, 10.652], [5.069, 4.354, 5.858], [8.767, 5.857, 9.731], [4.852, 9.531, 10.616], [3.65, 1.699, 14.048], [2.431, 1.623, 6.985], [10.278, 2.245, 7.43], [0.302, 1.025, 11.67], [8.005, 1.512, 10.856], [3.51, 1.493, 8.177], [5.62, 2.829, 5.538], [5.017, 1.381, 7.643], [6.9, 7.125, 12.093], [6.52, 4.229, 11.265], [8.871, 6.285, 5.879], [3.558, 5.014, 11.223], [0.997, 0.044, 10.564], [7.275, 6.494, 6.221], [7.235, 5.519, 11.901], [10.439, 5.324, 13.863], [2.263, 4.556, 7.475], [8.531, 4.134, 7.805], [7.065, 0.281, 10.508], [10.399, 9.663, 6.742], [6.222, 5.468, 5.466], [3.064, 0.186, 8.986], [0.061, 6.912, 14.276], [7.186, 9.444, 6.802], [1.272, 5.593, 16.599], [4.054, 10.238, 22.776], [9.93, 7.785, 16.769], [9.239, 7.612, 18.658], [9.29, 2.591, 20.775], [7.55, 7.798, 22.731], [7.556, 10.241, 22.779], [5.801, 3.839, 22.359], [5.709, 2.184, 18.483], [7.553, 1.18, 21.254], [9.539, 9.594, 14.516], [3.223, 4.09, 18.417], [4.052, 2.545, 22.726], [1.394, 7.725, 15.868], [4.056, 6.425, 21.253], [9.303, 0.061, 20.965], [4.781, 2.286, 16.623], [4.051, 4.988, 22.784], [2.382, 7.712, 17.577], [2.296, 2.585, 20.773], [0.556, 4.985, 22.788], [9.298, 7.839, 20.773], [5.805, 0.062, 20.961], [6.262, 4.248, 17.686], [10.342, 1.875, 14.997], [7.246, 6.424, 16.366], [8.745, 0.641, 15.403], [7.699, 6.406, 19.104], [9.218, 0.776, 17.255], [5.806, 9.09, 22.351], [5.799, 2.588, 20.771], [2.238, 2.426, 18.55], [7.551, 4.99, 22.788], [9.429, 2.223, 18.579], [3.051, 7.223, 14.741], [0.546, 2.543, 22.729], [9.3, 3.84, 22.363], [5.972, 6.254, 18.16], [5.805, 5.309, 20.969], [7.541, 1.811, 19.17], [7.553, 6.428, 21.259], [4.138, 6.469, 19.062], [5.365, 7.089, 12.662], [2.307, 9.087, 22.351], [0.557, 6.422, 21.256], [8.677, 7.935, 15.037], [3.95, 1.316, 19.115], [2.312, 7.834, 20.767], [7.546, 2.547, 22.731], [4.06, 7.796, 22.724], [9.304, 5.313, 20.976], [2.149, 5.803, 18.37], [4.053, 1.176, 21.251], [0.379, 3.715, 16.16], [0.435, 6.532, 19.187], [8.009, 9.146, 18.583], [0.616, 1.24, 19.174], [0.562, 7.793, 22.723], [0.538, 3.656, 18.288], [2.305, 5.307, 20.966], [9.304, 9.092, 22.356], [6.916, 1.379, 14.798], [5.954, 3.978, 14.714], [0.554, 10.234, 22.782], [7.472, 4.531, 15.935], [1.722, 1.014, 14.861], [1.726, 9.712, 15.566], [2.301, 0.059, 20.962], [0.552, 1.175, 21.256], [2.302, 3.839, 22.359], [5.69, 8.237, 17.698], [5.806, 7.838, 20.767], [8.889, 3.439, 16.915], [3.811, 7.978, 13.261], [6.016, 0.314, 17.729], [7.821, 7.599, 13.311], [3.556, 0.318, 11.893], [1.1, 4.34, 14.383], [1.886, 2.278, 16.497], [1.297, 0.808, 12.905], [3.784, 8.868, 18.839], [4.361, 9.609, 13.65], [5.261, 2.244, 14.906]]}, "structure_after_r2SCAN": {"cell_angstrom": [10.5, 10.5, 28.0], "elements": "O O O O O O Si O O O O Si O Si O O O O O O Si Si O O O Si O O Si Si O O Si O O O Si Si O O O Si O Si O Si O O O O O Si Si Si O O Si Si O Si O Si O Si O O O Si O O O Si O O O Hf O O O Hf Hf Hf O O O Hf Hf O O O O O O O O O O O Hf O O Hf O Hf O Hf O O Hf Hf O O Hf O O Hf Hf Hf O O O O O Hf Hf Hf O O O O O O Hf O O O Hf Hf O O Hf Hf O O O Nb O O Ca O O O Ca O Nb", "tags": "10001101011011010100010001101011110100110100101110011000110110110010001012112222121121221212222111111221211221212112211222212111121221121112221211111111111", "positions_angstrom": [[10.444, 4.862, 12.295], [0.661, 9.747, 8.187], [6.392, 0.08, 5.923], [7.056, 6.276, 7.812], [9.25, 0.92, 11.856], [6.602, 4.357, 9.642], [3.548, 4.322, 8.434], [2.279, 8.66, 12.247], [1.014, 5.761, 5.564], [2.374, 8.351, 9.662], [4.977, 4.3, 11.703], [2.032, 4.522, 5.863], [7.67, 9.248, 16.045], [6.368, 9.363, 10.02], [0.21, 8.219, 6.069], [8.671, 2.076, 9.48], [8.786, 9.761, 6.912], [3.683, 5.346, 9.637], [6.623, 9.384, 8.337], [3.448, 2.837, 9.082], [7.683, 5.137, 8.743], [7.009, 9.327, 17.552], [4.848, 4.446, 7.465], [6.923, 8.059, 5.987], [3.56, 4.6, 5.212], [10.363, 6.049, 9.529], [7.194, 2.716, 11.588], [0.083, 6.417, 7.976], [1.757, 9.806, 9.324], [8.781, 2.547, 7.937], [7.06, 8.012, 10.742], [2.449, 3.986, 11.66], [1.957, 7.622, 11.043], [3.009, 6.472, 11.678], [0.452, 0.403, 5.809], [0.517, 2.478, 11.062], [10.4, 6.648, 6.366], [6.131, 1.59, 6.49], [0.679, 4.68, 9.816], [9.265, 4.779, 14.762], [1.228, 3.154, 5.414], [0.87, 4.006, 11.277], [7.602, 1.926, 7.049], [0.953, 1.858, 6.375], [0.473, 7.083, 10.66], [5.069, 4.354, 5.858], [8.781, 5.847, 9.727], [4.904, 9.521, 10.607], [3.796, 1.617, 14.064], [2.431, 1.623, 6.985], [10.278, 2.245, 7.43], [0.372, 1.001, 11.675], [8.058, 1.483, 10.864], [3.51, 1.493, 8.177], [5.62, 2.829, 5.538], [5.017, 1.381, 7.643], [6.976, 7.081, 12.097], [6.558, 4.198, 11.263], [8.871, 6.285, 5.879], [3.605, 4.996, 11.214], [0.991, -0.039, 10.581], [7.275, 6.494, 6.221], [7.296, 5.472, 11.895], [10.584, 5.233, 13.882], [2.263, 4.556, 7.475], [8.531, 4.134, 7.805], [7.163, 0.216, 10.529], [10.399, 9.663, 6.742], [6.222, 5.468, 5.466], [3.064, 0.186, 8.986], [0.214, 6.821, 14.282], [7.186, 9.444, 6.802], [1.473, 5.518, 16.629], [4.262, 10.166, 22.805], [10.085, 7.675, 16.771], [9.445, 7.52, 18.69], [9.498, 2.519, 20.803], [7.758, 7.725, 22.759], [7.764, 10.168, 22.807], [6.01, 3.766, 22.387], [5.914, 2.074, 18.503], [7.761, 1.108, 21.282], [9.7, 9.48, 14.511], [3.424, 4.015, 18.418], [4.26, 2.473, 22.754], [1.554, 7.653, 15.91], [4.264, 6.353, 21.281], [9.511, -0.011, 20.993], [4.995, 2.162, 16.626], [4.259, 4.916, 22.813], [2.57, 7.657, 17.596], [2.504, 2.512, 20.802], [0.765, 4.912, 22.817], [9.506, 7.766, 20.802], [6.013, -0.01, 20.99], [6.467, 4.122, 17.719], [10.505, 1.79, 15.026], [7.408, 6.297, 16.384], [8.931, 0.533, 15.419], [7.908, 6.31, 19.127], [9.39, 0.69, 17.273], [6.014, 9.018, 22.379], [6.007, 2.516, 20.799], [2.441, 2.349, 18.573], [7.76, 4.917, 22.817], [9.626, 2.127, 18.6], [3.176, 7.144, 14.746], [0.755, 2.47, 22.758], [9.508, 3.767, 22.392], [6.18, 6.134, 18.192], [6.013, 5.237, 20.997], [7.743, 1.72, 19.194], [7.761, 6.356, 21.287], [4.342, 6.392, 19.086], [5.437, 7.049, 12.646], [2.515, 9.015, 22.38], [0.765, 6.35, 21.285], [8.832, 7.829, 15.034], [4.147, 1.238, 19.138], [2.52, 7.762, 20.795], [7.754, 2.474, 22.76], [4.268, 7.723, 22.753], [9.513, 5.24, 21.005], [2.362, 5.737, 18.398], [4.261, 1.104, 21.28], [0.577, 3.644, 16.2], [0.638, 6.444, 19.212], [8.208, 9.037, 18.604], [0.82, 1.159, 19.196], [0.77, 7.721, 22.752], [0.745, 3.568, 18.318], [2.513, 5.234, 20.995], [9.512, 9.019, 22.385], [7.107, 1.297, 14.834], [6.129, 3.872, 14.728], [0.763, 10.162, 22.81], [7.647, 4.41, 15.963], [1.882, 0.952, 14.868], [1.868, 9.647, 15.556], [2.509, -0.014, 20.991], [0.76, 1.102, 21.284], [2.511, 3.766, 22.387], [5.907, 8.111, 17.726], [6.014, 7.765, 20.795], [9.099, 3.375, 16.959], [3.874, 7.921, 13.252], [6.19, 0.186, 17.782], [7.922, 7.533, 13.306], [3.63, 0.281, 11.912], [1.26, 4.268, 14.396], [2.075, 2.199, 16.508], [1.394, 0.813, 12.895], [4.023, 8.791, 18.856], [4.446, 9.543, 13.643], [5.433, 2.144, 14.898]]}, "run_times": ["melt and quench of 2 cells with the learned potential PET-MAD, 64 runs (155 atoms): 2,238 to 5,243 s each on 4 vCPUs (AMD EPYC, Intel Xeon).", "r²SCAN relaxation, 128 runs (155 atoms): 98 to 640 s each on 16 vCPUs (AMD EPYC, Intel Xeon).", "HSE06 single point, 4 runs (155 atoms): 400 to 647 s each on 16 vCPUs (AMD EPYC)."]}